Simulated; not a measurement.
{"formula": "Au3TaTe4", "space_group": "P-43m", "property": "large polarons", "method": {"name": "r²SCAN+rVV10, by Fröhlich's model and Feynman's solution of it, from the band masses, the Born charges and the vibrations at Γ, with the response to a field in r²SCAN", "program": "dft", "known_error": "In our tests on six simple semiconductors and halides, the electrons' coupling lay within 20% of the value that follows from measurements in five (listed by Devreese, arXiv:cond-mat/0004497) and was half of it in CuCl (whose measured phonon we took from memory), and holes, edges of d or f bands and compounds of Pb, Bi or Po weren't tested."}, "notes": ["Spin–orbit coupling is left out. Where an edge is made of the levels of Au or Ta or Te, other than s levels, it can change that carrier's mass severalfold, and the other values change with the mass.", "Masses are in electron masses, at the polar phonons' energy from each band edge, and α is the Fröhlich coupling. The model leaves out short-range forces, which can trap a carrier whatever its α.", "Here k is in the reciprocal vectors of the cell that is given.", "The remaining notes are on the crystal's structure and ground state.", "The gap in r²SCAN+rVV10 is typically 20 to 30% too narrow, by our tests."], "caution": "Some of these results are doubtful; see the notes after them.", "values": {"electron_frohlich_coupling": null, "electron_polaron_binding_meV": null, "electron_polaron_mass_m_e": null, "hole_frohlich_coupling": null, "hole_polaron_binding_meV": null, "hole_polaron_mass_m_e": null, "mean_longitudinal_polar_phonon_meV": null}, "structure": {"cell": {"a": 6.212}, "sites": [["Au", "3c", 0, 0.5, 0.5], ["Ta", "1b", 0.5, 0.5, 0.5], ["Te", "4e", 0.2468, 0.2468, 0.2468]], "relaxed_in": "r²SCAN+rVV10", "starting_structure": "a calculated one from the Alexandria database"}, "ground_state": {"method": "r²SCAN+rVV10", "program": "dft", "energy_above_hull_meV_per_atom": 8, "magnetic_order": "none"}, "notes_on_the_results": {"notes": ["A polar vibration is so soft that the coupling depends on small errors in the forces. The lowest polar one lies at 57 cm⁻¹, and its kinetic energy is 61% Au and 32% Te. Adding (2.5 meV)² to the square of each vibration's energy changes the coupling by more than our limit of 8%.", "ε∞ is 9.64 and ε₀ is 10.6, and 1/ε∞ − 1/ε₀, as a mean over directions, is 0.00931. The longitudinal polar modes that screen most lie between 7 and 24 meV. One mean stands for them only roughly. Of all this, only ε∞ counts as a value.", "Electrons, at a point near k = (0.25, 0, 0): the conductivity mass is 0.95, and α uses ⟨√m⟩² = 1.1. Summed over the polar modes, α is 0.37, and with a mean phonon of 10 meV the length √(ħ/2mω) is 19.3 Å. The polaron is bound by 3.6 meV, and its mass is 1.0. With the band's anisotropy, the coupling is taken to add to the polaron's mass as α = 0.43 would in a round band. By direction and band, the masses run from about 0.69 to 3.8 or more, so one mass stands for them only roughly. None of these numbers for the electrons counts as a value, since they rest on that soft vibration, and since in r²SCAN+rVV10 another valley at a point near k = (0.5, 0.5, 0.24), or a flat stretch of the band, lies within 0.05 eV of their edge, and the model leaves that out.", "Holes, at R: the conductivity mass is 0.43, and α uses ⟨√m⟩² = 0.36, over 3 bands. Summed over the polar modes, α is 0.22, and with a mean phonon of 10 meV the length √(ħ/2mω) is 33.4 Å. The polaron is bound by 2.1 meV, and its mass is 0.45. By direction and band, the masses run from about 0.21 to 1.0 or more, so one mass stands for them only roughly. None of these numbers for the holes counts as a value, since they rest on that soft vibration.", "With so narrow a calculated gap, ε∞ and a light band's mass can be far off, and the polarons' values with them."]}, "run_times": {"this_property": ["r²SCAN+rVV10 finite-difference Γ-point phonons with their ground state (8 atoms, 54 k-points): 20 s on 16 vCPUs (AMD EPYC).", "r²SCAN DFPT permittivity and Born charges with their ground state (8 atoms, 54 k-points, further k-points of its own for the field's response): 54 s on 4 vCPUs (AMD EPYC).", "r²SCAN+rVV10 single point with band energies, 5 runs (8 atoms, 54 k-points): from 8 s (bands at 7 k-points) to 37 s (bands at 49 k-points) on 4 vCPUs (Intel Xeon), summing to 1.7 min.", "Together these used 16 vCPU-minutes."]}}